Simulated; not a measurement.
{"formula": "Mg3RhAu2Ga3", "space_group": "P-62m", "property": "optical response and colour of a metal", "method": {"name": "r²SCAN", "program": "dft", "known_error": "In our tests on 21 metals, its reflectance near 633 nm missed the measured one by 4 percentage points in the median, but by 19 to 28 in copper, TiN and AuAl₂, and in an earlier test by 38 in VN."}, "notes": ["The spectrum is that of independent particles, without local fields or spin–orbit coupling. The free electrons' damping isn't calculated, but taken as 0.1 eV. The transitions between bands are smeared by 0.1 eV, and their lifetimes, which would smooth peaks and dips, are left out.", "A reflectance is a flat surface's at normal incidence, and the colour is that of its mirror reflection in daylight. They and ε are means over polarisations. The film is free-standing and has that mean ε, and the sunlight is AM1.5G. The sphere is far smaller than the wavelength, and a value for a range is a mean over photon energy. The dip is the lowest clear local minimum from 390 to 750 nm, and its place is only rough.", "r²SCAN puts the filled d bands of Au too high, so any transitions from them begin too low, in a true metal by some tenths of an eV.", "The lowest plasmon is taken as the first energy at which ε₁ rises through zero with an ε₂ under 2, or under 5 if that zero is sharp. The strongest peak of energy loss can lie far higher. Over 8 eV ε₁ often grazes zero, so the plasmon can be many eV wide, and another zero could have counted. Its energy hasn't been tested against measurement."], "values": {"unscreened_plasma_energy_of_free_electrons_eV": 5.13, "least_unscreened_plasma_energy_over_polarisations_eV": 4.39, "polarisation_of_plasmon_and_onset": "across c", "lowest_plasmon_eV": 13.38, "interband_onset_eV": null, "reflectance_percent": {"450 nm": 49, "550 nm": 64, "633 nm": 72, "650 nm": 72}, "permittivity_at_633_nm": {"ε1": -16, "ε2": 20}, "dip_in_reflectance": {"wavelength_nm": 480, "reflectance_percent": 48}, "interband_ε2": {"0.5 eV": 97, "0.75 eV": 43, "1 eV": 44, "1.25 eV": 34, "1.5 eV": 28, "2 eV": 17, "3 eV": 16, "5 eV": 5.1}, "plasmonic_quality_−ε1/ε2_at_633_nm": 0.8, "colour_CIELAB": {"L*": 83, "a*": 6, "b*": 14, "C*": 15}, "sunlight_absorbed_by_an_opaque_piece_percent": 33, "daylight_through_a_10_nm_film_percent": 30, "width_of_hyperbolic_range_eV": 0.0, "absorption_of_a_small_sphere_in_water_um2_per_um3": {"400 to 700 nm": 18, "700 to 1350 nm": 3.5}, "mean_interband_ε2_from_800_to_2500_nm": 43}, "structure": {"cell": {"a": 7.336, "c": 3.259}, "sites": [["Mg", "3f", 0.3821, 0, 0], ["Rh", "1a", 0, 0, 0], ["Au", "2d", "1/3", "2/3", 0.5], ["Ga", "3g", 0.7307, 0, 0.5]], "relaxed_in": "r²SCAN", "starting_structure": "a calculated one, made by putting other elements into a structure from the Materials Project or the Crystallography Open Database and relaxing it with the learned potential PET-OMat"}, "ground_state": {"method": "r²SCAN", "program": "dft", "energy_above_hull_meV_per_atom": 8, "magnetic_order": "none"}, "notes_on_the_results": {"notes": ["The free electrons' plasma energy is 5.13 eV (5.5 across c and 4.4 along c). The plasmon is given for light polarised across c, where the crystal conducts best. That polarisation's ε₁ first rises through zero at 2.53 eV, but with an ε₂ of 9.8 that is too damped to count as a plasmon. The lowest zero that is sharp, or has little loss, is the plasmon at 13.38 eV.", "Up to 8 eV, the mean ε₂ of the transitions between bands has a local peak of 16 at 3.0 eV. For light polarised across c, the ε₂ of the transitions between bands is already over 1 at 0.3 eV, the lowest energy that is looked at, so no onset is given. A clear window, in which it stays under 1 just above the plasmon, is looked for only where the plasmon lies under 5 eV.", "Between 0.5 and 5 eV, a small sphere of it in water absorbs with its most prominent peak at 2.36 eV, where its cross-section for each volume is 27 μm² per μm³ and ε is −3.7 + 7.6i for the polarisation that absorbs most. By 5 eV that cross-section has risen further, to 101. The sphere's plasmon needs ε₁ near −3.5 and a small ε₂.", "From 0.87 eV to 1.73 eV, ε₁ is negative for one polarisation and positive for another, and that is the widest of several such stretches. But to count as hyperbolic it has to be larger in size than ε₂ in both, and no such range is 0.05 eV wide. Within that stretch it comes nearest at 1.48 eV, where ε is −22 + 25i across c and 9.2 + 35i along c."]}, "run_times": {"this_property": ["r²SCAN single point with independent-particle optics (9 atoms, 468 k-points, 114 bands, k·p interpolation between the k-points): 87 s on 4 vCPUs (AMD EPYC)."]}}